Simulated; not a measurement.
{"formula": "HfSe3", "space_group": "P2_1/m", "property": "dielectric response", "method": {"name": "r²SCAN perturbation theory for the field, and r²SCAN+rVV10 finite displacements for the vibrations, at 0 K", "program": "dft", "known_error": "In our tests against measurements, in r²SCAN, electronic permittivities over 5, in transition metals' compounds, were typically 16% too high (12 crystals), and static ones under 20 in those compounds were 13% off (10, mostly measured at room temperature)."}, "notes": ["In our tests on crystals that have gaps under 1.5 eV and no Pb or Bi, the electronic permittivity was up to 40% off.", "The indices and the reflectance, at normal incidence, hold well below the gap and above the vibrations, and the polarisability is by Clausius and Mossotti's relation. A single permittivity is a mean over directions, and the single index and the reflectance follow from the mean electronic permittivity. The principal indices are listed lowest first, and the birefringence is their spread.", "Tensors have x along a and y in the plane of a and b, and a Born tensor is that of the atom at its site's listed position, with a row for each direction of the field. An element's sites are numbered in the structure's order.", "The listed frequencies are harmonic, at Γ and transverse, with each degenerate set given once. Stability away from Γ wasn't calculated.", "The values leave out spin–orbit coupling.", "The remaining notes are on the crystal's structure and ground state.", "With spin–orbit coupling a gap in r²SCAN+rVV10 is usually too narrow, so it needn't be nearer the real one than the gap without."], "caution": "The crystal's structure or ground state is in some doubt; see the notes after the results.", "structure": {"cell": {"a": 5.404, "b": 3.726, "c": 9.463, "beta": 97.66}, "sites": [["Hf", "2e", 0.2139, 0.25, 0.3435], ["Se", "2e", 0.047, 0.25, 0.8259], ["Se", "2e", 0.6118, 0.25, 0.8307], ["Se", "2e", 0.7372, 0.25, 0.4469]], "relaxed_in": "r²SCAN+rVV10", "starting_structure": "a calculated one from the Materials Project"}, "values": {"static_permittivity": 12.6, "electronic_permittivity": 9.28, "ionic_permittivity": 3.31, "refractive_index": 3.05, "principal_refractive_indices": [2.484, 3.103, 3.471], "birefringence": 0.987, "reflectance_below_the_gap": 0.256, "electronic_polarisability_Å3_per_formula_unit": 16.5, "static_permittivity_tensor": [[14.7, 0, 0.03], [0, 16.4, 0], [0.03, 0, 6.67]], "electronic_permittivity_tensor": [[12.0, 0, -0.01], [0, 9.63, 0], [-0.01, 0, 6.17]], "born_charges_e": [{"site": "Hf", "mean": 3.4, "tensor": [[2.67, 0, 0.02], [0, 5.57, 0], [0.02, 0, 1.97]]}, {"site": "Se1", "mean": -0.81, "tensor": [[-0.46, 0, 0.21], [0, -1.55, 0], [-0.71, 0, -0.4]]}, {"site": "Se2", "mean": -0.71, "tensor": [[-0.09, 0, -0.21], [0, -1.6, 0], [0.7, 0, -0.44]]}, {"site": "Se3", "mean": -1.88, "tensor": [[-2.11, 0, -0.02], [0, -2.41, 0], [-0.01, 0, -1.13]]}], "infrared_active_frequencies_cm-1": [56, 57, 133, 133, 155, 168, 180, 222, 290], "permittivity_that_each_adds": [0.03, 0.19, 0.02, 0.39, 2.23, 0.02, 0.29, 0.1, 0.05], "other_optical_frequencies_cm-1": [50, 61, 65, 65, 100, 140, 150, 166, 168, 197, 205, 292], "highest_polar_longitudinal_frequency_cm-1": 294}, "measured": ["Measured: highest zone-centre phonon 296 cm⁻¹ (Ag diatomic Se-Se stretch, Raman).", "Measured: highest zone-centre phonon 296 cm⁻¹ (298 K, Ag mode, Raman)."], "ground_state": {"method": "r²SCAN+rVV10", "program": "dft", "energy_above_hull_meV_per_atom": 0, "magnetic_order": "none"}, "notes_on_the_results": {"notes": ["Light that passes straight through the layers has indices of 3.103 and 3.471, which differ by 0.368.", "Of the 3.31 that the ions add to the mean permittivity, 2.23 comes from the vibration at 155 cm⁻¹ (kinetic energy 54% Hf and 46% Se), 0.39 from that at 133 cm⁻¹ (99% Se) and 0.29 from that at 180 cm⁻¹ (53% Se and 47% Hf). The lowest vibration that adds 0.1 or more is at 57 cm⁻¹ (91% Se), and adds 0.19. The polar vibrations' mean frequency, weighted by what each adds and taken over inverse squares, is 133 cm⁻¹.", "The lowest optical vibration's kinetic energy is 85% Se and 15% Hf, and the highest one's 96% Se.", "The structure's symmetry forbids piezoelectricity.", "The remaining notes are on the crystal's structure and ground state.", "At its size, the gap in r²SCAN+rVV10 is typically 20 to 40% too narrow, by our tests, and can be under half the real one."]}, "run_times": {"this_property": ["r²SCAN+rVV10 finite-difference Γ-point phonons with their ground state (8 atoms, 126 k-points): 2.1 min on 16 vCPUs (AMD EPYC).", "r²SCAN DFPT permittivity and Born charges with their ground state (8 atoms, 126 k-points, 1,728-point k-mesh for the field's response in a reduced basis): 4.8 min on 16 vCPUs (AMD EPYC).", "Together these used 1.9 vCPU-hours."]}}